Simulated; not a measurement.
{"formula": "Mg2SnGeN4", "space_group": "Pmn2_1", "property": "spontaneous polarisation and its reversal", "method": {"name": "r²SCAN, by the Berry phase along a path from a relaxed non-polar structure, at 0 K", "program": "The DFT code, with our own scripts for that structure, the path, the branch and the barrier", "known_error": "In our tests on 22 ferroelectric phases, the polarisation at 0 K was typically 28% from the one measured at finite temperature and usually too high, by half or more in all five with barriers under 5 meV per atom. At worst it was 6.6 times the measured one in SrBi₂Ta₂O₉ and 3.5 times in Sn₂P₂S₆, or 1.9 and 2.3 times other published values, which we took up only after seeing those misses. No measurement tests the barrier or the field."}, "notes": ["The polarisation is the change from the reference, a non-polar structure halfway to the reversed crystal, on the one branch that the Berry phase follows over 7 points of a path from there to the crystal, which are interpolated and not relaxed. It is the charge that this route carries, and one that moves other atoms, or turns whole molecules, can give another size or the opposite sign.", "The reference was relaxed with its symmetry held, and is given with its own axes, origin and order of sites.", "The shifts of the crystal's sites run from the reference to the crystal, and are measured from the mean of the N atoms.", "The reference is the top of the path. Another route could be easier.", "The ideal field comes from the path's steepest slope of the energy against the polarisation, with the whole crystal turning over at once. Real crystals switch at far lower fields, by moving the walls between domains, if they don't break down first.", "The values leave out spin–orbit coupling.", "The remaining notes are on the crystal's structure and ground state.", "The gap in r²SCAN is typically 20 to 30% too narrow, by our tests."], "values": {"spontaneous_polarisation_μC_per_cm2": 120, "switching_barrier_upper_bound_meV_per_atom": 152, "polar_well_depth_upper_bound_meV_per_atom": 152, "ideal_switching_field_upper_bound_MV_per_cm": 33.7, "its_components_along_the_axes_μC_per_cm2": {"c": -120}, "quanta_between_branches_μC_per_cm2": {"c": 41.9}, "shifts_along_the_polarisation_Å": {"Mg": 0.62, "Sn": 0.64, "Ge": 0.65, "N1": 0.05, "N2": -0.15, "N3": 0.05}, "reference_band_gap_eV": 0.97, "reference_energy_above_the_crystal_meV_per_atom": 152, "reference_structure": {"space_group": "Pmmn", "origin_choice": 2, "cell": {"a": 4.496, "b": 6.834, "c": 6.261}, "sites": [["Mg", "4e", 0.25, 0.001, 0.1648], ["Sn", "2a", 0.25, 0.25, 0.6569], ["Ge", "2b", 0.25, 0.75, 0.672], ["N", "2a", 0.25, 0.25, 0.3363], ["N", "2b", 0.25, 0.75, 0.3695], ["N", "4e", 0.25, 0.5146, 0.8289]]}}, "structure": {"cell": {"a": 6.532, "b": 5.856, "c": 5.329}, "sites": [["Mg", "4b", 0.249, 0.1658, 0], ["Sn", "2a", 0, 0.3461, 0.4961], ["Ge", "2a", 0, 0.6665, 0.9935], ["N", "2a", 0, 0.364, 0.1067], ["N", "2a", 0, 0.6693, 0.6445], ["N", "4b", 0.2337, 0.824, 0.1064]], "relaxed_in": "r²SCAN", "starting_structure": "a calculated one from the Alexandria database"}, "ground_state": {"method": "r²SCAN", "program": "dft", "energy_above_hull_meV_per_atom": 19, "magnetic_order": "none"}, "notes_on_the_results": {"notes": ["The path has a gap at every point that was calculated."]}, "run_times": {"this_property": ["r²SCAN relaxation (16 atoms, 48 k-points, 13 steps): 62 s on 4 vCPUs (AMD EPYC).", "r²SCAN relaxation (16 atoms, 120 k-points, 4 steps): 16 s on 16 vCPUs (AMD EPYC).", "r²SCAN single point (16 atoms, 192 k-points): 37 s on 4 vCPUs (Intel Xeon).", "r²SCAN single point with band energies (16 atoms, 120 k-points, bands at 116 k-points): 10 s on 16 vCPUs (AMD EPYC).", "r²SCAN single point with band energies (16 atoms, 120 k-points, bands at 4 k-points): 11 s on 4 vCPUs (AMD EPYC).", "r²SCAN single point with Berry-phase polarisation, 7 runs (16 atoms, 288 k-points): 65 s to 2.1 min each on 4 vCPUs, summing to 9.8 min.", "Together these used 53 vCPU-minutes."]}}